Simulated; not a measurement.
{"material": "Cmcm ZrSi₂(001) on P-3m1 Ti₂O(01-11)", "family": "joints between two conductors", "design": {"substrate": "Ti2O", "film": "ZrSi2", "fit": 1}, "method": "One abrupt interface between two stoichiometric slabs in vacuum, at 0 K, with the film strained to the substrate. Each crystal was relaxed beforehand in r²SCAN+rVV10 in VASP. The learned potential PET-MAD ranked its faces and endings, and with D3 chose the arrangement, and but for a ferromagnet set the film's thinning and inner displacements and each slab's far face, which DFT holds as they are. r²SCAN+rVV10 in our DFT code (PAW, 480 eV, dipole correction) relaxed up to 6 Å on each side of the interface, and the same atoms of each slab alone, for up to three pairs of endings. The values are those of the pair with the highest work of separation less what its two cuts cost in the potential.", "check_against_measurements": {"summary": "The works were compared with published values for 30 pairs. The 6 pairs of solid elements, whose values rest on estimated surface energies, were 0.27 J/m² off (root mean square), but the 24 of a metal on a carbide, nitride or boride, mostly measured as liquid drops and then raised by 28% (the median by which the solid metals' calculated surface energies exceed their liquids' measured surface tensions), were 1.3 J/m² too high on average, and their differences hardly beat predicting none (1.15 against 1.26 J/m²). The work functions of 41 faces, nearly all of elements, were 0.31 eV off, and 0.11 eV too low on average. Works between other compounds, and the distance, are unchecked. About a fifth of the library was added after this comparison: most of its magnets, ordered alloys and semimetals, every crystal of over 24 atoms, and those with Pr, Nd or a noble gas.", "properties": {"work of separation": {"bar": "missed, with an error in a change of 1.18 J/m², against a bar of 0.45 and 1.44 for predicting no change", "least_change_taken_as_resolved": "1.45 J/m²"}, "contact potential": {"bar": "missed, with an error in a change of 0.41 eV, against a bar of 0.30 and 0.82 for predicting no change", "least_change_taken_as_resolved": "0.45 eV"}}}, "warnings": ["Nothing tests whether the two crystals would react, or whether this interface could be grown. Other faces, endings or oxygen contents can give very different values."], "substrate": {"formula": "Ti2O", "space_group": "P-3m1", "lattice_lengths_A": [2.948, 2.948, 4.814], "face": "(01-11)", "cells_in_the_ending": 1, "outer_planes_before_relaxing": "Ti₂O, Ti₂O at 2.4 Å", "bare_work_function_eV": 3.58}, "film": {"formula": "ZrSi2", "space_group": "Cmcm", "lattice_lengths_A": [3.682, 14.811, 3.664], "face": "(001)", "cells_in_the_ending": 1, "outer_planes_before_relaxing": "ZrSi₂, ZrSi₂ at 1.8 Å", "bare_work_function_eV": 4.43}, "fit": "3 cells of ZrSi₂(001) on 5 of Ti₂O(01-11), with [3-10] along [5-1-4-3], in 80.3 Å² and 153 atoms; the film is strained by −0.5% and −1.3% in the plane and +0.7% along its normal", "values": {"work_of_separation_J_per_m2": 2.86, "shortest_distance_across_A": 2.3, "contact_potential_eV": 0.85}, "standard_errors": {}, "definitions": {"work_of_separation_J_per_m2": "The energy to part the interface into two relaxed slabs, with the film still strained.", "shortest_distance_across_A": "The shortest distance between an atom of the substrate and one of the film.", "contact_potential_eV": "The film's work function less the substrate's, on the bare faces that join."}, "search": ["the learned potential PET-MAD, with D3's dispersion, relaxed 32 placings, and has a work of separation of 3.19 J/m² for this one", "Ti₂O ends, before relaxing and in one cell of its face, in Ti₂O, Ti₂O at 2.4 Å", "ZrSi₂ ends, before relaxing and in one cell of its face, in ZrSi₂, ZrSi₂ at 1.8 Å"], "other_endings": [], "bonding": "shortest distance across 2.30 Å (Zr–O, the film's atom first); contacts within 1.17 times their covalent radii and 0.7 Å of both atoms' shortest: Zr–O 1.2 per nm² at 2.30 Å, Si–Ti 18.7 per nm² at 2.46–3.13 Å, Zr–Ti 2.5 per nm² at 2.66–2.83 Å", "structure": {"cell_A": [[-7.37, -5.449, 0.0], [7.37, -5.449, 0.0], [0.0, 0.0, 38.4]], "symbols": "Ti O Ti Ti O Ti Ti O Ti Ti O Ti Ti O Ti Ti O Ti Ti O Ti Ti O Ti Ti O Ti Ti O Ti Ti O Ti Ti O Ti Ti O Ti Ti O Ti Ti O Ti Ti O Ti Ti O Ti Ti O Ti Ti O Ti Ti O Ti Ti O Ti Ti O Ti Ti O Ti Ti O Ti Ti O Ti Ti O Ti Ti O Ti Ti O Ti Ti O Ti Ti O Ti Zr Si Si Zr Si Si Zr Si Si Zr Si Si Zr Si Si Zr Si Si Zr Si Si Zr Si Si Zr Si Si Zr Si Si Zr Si Si Zr Si Si Zr Si Si Zr Si Si Zr Si Si Zr Si Si Zr Si Si Zr Si Si Zr Si Si Zr Si Si Zr Si Si", "substrate_atoms": 90, "positions_from_the_learned_potential_A": [[-2.94, -3.38, 6.8], [-1.47, -4.79, 6.71], [5.89, -6.31, 7.04], [-1.47, -4.61, 8.94], [5.89, -6.13, 9.11], [-2.95, -2.19, 9.23], [5.9, -5.77, 11.2], [4.42, -7.31, 11.33], [-1.47, -3.4, 11.47], [4.42, -6.96, 13.44], [-1.47, -3.04, 13.58], [-2.96, -4.56, 13.7], [-1.49, -2.71, 15.71], [-2.95, -4.23, 15.84], [4.39, -5.78, 15.98], [-2.9, -4.02, 18.31], [-4.4, -5.48, 17.94], [-1.52, -1.51, 18.2], [0.0, -3.38, 6.8], [1.48, -4.79, 6.71], [-5.9, -6.31, 7.04], [1.47, -4.61, 8.94], [-5.9, -6.13, 9.11], [-0.0, -2.19, 9.23], [-5.9, -5.77, 11.2], [0.0, -1.86, 11.33], [1.47, -3.4, 11.47], [0.0, -1.51, 13.44], [1.48, -3.04, 13.57], [-0.0, -4.57, 13.68], [1.52, -2.73, 15.68], [0.01, -4.23, 15.78], [-0.01, -0.31, 15.96], [0.05, -4.01, 17.81], [-1.44, -5.45, 17.81], [1.49, -1.49, 18.13], [1.48, -8.82, 6.8], [-4.42, -4.79, 6.71], [2.95, -6.31, 7.04], [-4.42, -4.61, 8.94], [2.95, -6.13, 9.11], [1.47, -7.64, 9.23], [2.95, -5.77, 11.2], [1.47, -7.31, 11.33], [-4.42, -3.4, 11.47], [1.47, -6.96, 13.44], [2.94, -8.49, 13.62], [-5.9, -4.58, 13.73], [2.97, -8.18, 15.79], [1.49, -9.69, 15.88], [1.53, -5.79, 15.86], [1.45, -9.4, 18.02], [-0.02, -0.05, 18.16], [2.94, -6.92, 18.57], [2.95, -3.38, 6.8], [4.43, -4.79, 6.71], [-2.95, -6.31, 7.04], [4.42, -4.61, 8.94], [-2.95, -6.13, 9.11], [2.94, -2.19, 9.23], [-2.95, -5.77, 11.2], [-4.42, -7.31, 11.33], [4.42, -3.4, 11.47], [-4.42, -6.96, 13.44], [-2.94, -8.5, 13.61], [2.96, -4.58, 13.68], [-2.98, -8.19, 15.8], [2.95, -4.25, 15.72], [-4.4, -5.78, 15.94], [2.94, -3.98, 18.71], [1.53, -5.43, 17.81], [-2.91, -6.86, 18.4], [-1.47, -8.82, 6.8], [0.0, -10.24, 6.71], [-0.0, -6.31, 7.04], [0.0, -10.05, 8.94], [-0.0, -6.13, 9.11], [-1.48, -7.64, 9.23], [0.0, -5.77, 11.2], [-1.47, -7.31, 11.33], [-0.0, -8.85, 11.47], [-1.47, -6.96, 13.44], [-0.0, -8.5, 13.57], [5.9, -4.58, 13.73], [-0.01, -8.2, 15.69], [-1.51, -9.69, 15.91], [-1.5, -5.79, 15.86], [-1.49, -9.38, 18.09], [4.36, -5.46, 17.98], [0.04, -6.83, 17.98], [7.3, -5.49, 31.46], [2.01, -5.49, 31.69], [-2.15, -1.86, 31.4], [3.01, -7.3, 29.75], [0.75, -1.86, 29.69], [5.17, -5.49, 29.73], [7.28, -5.49, 27.84], [2.27, -5.49, 27.86], [-2.23, -1.86, 27.82], [3.02, -7.3, 26.02], [0.7, -1.85, 26.02], [5.16, -5.49, 26.02], [7.29, -5.48, 24.19], [2.21, -5.49, 24.18], [-2.22, -1.84, 24.18], [3.01, -7.29, 22.37], [0.78, -1.81, 22.33], [5.18, -5.49, 22.29], [0.0, -0.02, 20.5], [2.04, -5.51, 20.51], [-2.31, -1.94, 20.53], [-0.07, -7.31, 31.46], [2.01, -1.86, 31.69], [-2.15, -9.12, 31.4], [3.01, -3.67, 29.75], [0.75, -9.12, 29.69], [-2.2, -7.3, 29.73], [-0.09, -7.3, 27.84], [2.27, -1.85, 27.86], [-2.23, -9.12, 27.82], [3.02, -3.67, 26.02], [0.7, -9.12, 26.02], [-2.21, -7.3, 26.02], [-0.09, -7.32, 24.17], [2.26, -1.85, 24.18], [-2.22, -9.14, 24.17], [3.01, -3.7, 22.36], [0.81, -9.15, 22.32], [-2.22, -7.31, 22.31], [-0.04, -7.41, 20.59], [2.31, -1.92, 20.4], [-2.29, -9.07, 20.5], [-0.07, -3.67, 31.46], [2.01, -9.12, 31.69], [-2.15, -5.49, 31.4], [-4.36, -5.49, 29.75], [0.75, -5.49, 29.69], [-2.2, -3.67, 29.73], [-0.09, -3.67, 27.84], [2.27, -9.12, 27.86], [-2.23, -5.49, 27.82], [-4.35, -5.49, 26.02], [0.7, -5.49, 26.02], [-2.21, -3.67, 26.02], [-0.08, -3.65, 24.17], [2.26, -9.13, 24.19], [-2.21, -5.49, 24.2], [-4.32, -5.49, 22.35], [0.64, -5.49, 22.36], [-2.21, -3.67, 22.33], [-0.04, -3.56, 20.59], [2.31, -9.06, 20.35], [-2.13, -5.45, 20.6]], "relaxed_positions_A": [[-2.94, -3.38, 6.8], [-1.47, -4.79, 6.71], [5.89, -6.31, 7.04], [-1.47, -4.61, 8.94], [5.89, -6.13, 9.11], [-2.95, -2.19, 9.23], [5.9, -5.77, 11.2], [4.42, -7.31, 11.33], [-1.47, -3.4, 11.47], [4.42, -6.96, 13.44], [-1.47, -3.04, 13.59], [-2.96, -4.57, 13.71], [-1.49, -2.7, 15.71], [-2.94, -4.24, 15.88], [4.4, -5.78, 16.0], [-2.88, -4.04, 18.21], [-4.4, -5.5, 17.98], [-1.52, -1.52, 18.19], [0.0, -3.38, 6.8], [1.48, -4.79, 6.71], [-5.9, -6.31, 7.04], [1.47, -4.61, 8.94], [-5.9, -6.13, 9.11], [-0.0, -2.19, 9.23], [-5.9, -5.77, 11.2], [0.0, -1.86, 11.33], [1.47, -3.4, 11.47], [0.0, -1.51, 13.44], [1.48, -3.04, 13.58], [0.01, -4.57, 13.69], [1.54, -2.72, 15.69], [0.02, -4.24, 15.76], [-0.01, -0.31, 15.96], [0.07, -4.03, 17.78], [-1.43, -5.47, 17.84], [1.47, -1.53, 18.14], [1.48, -8.82, 6.8], [-4.42, -4.79, 6.71], [2.95, -6.31, 7.04], [-4.42, -4.61, 8.94], [2.95, -6.13, 9.11], [1.47, -7.64, 9.23], [2.95, -5.77, 11.2], [1.47, -7.31, 11.33], [-4.42, -3.4, 11.47], [1.47, -6.96, 13.44], [2.95, -8.5, 13.62], [-5.89, -4.57, 13.74], [2.97, -8.16, 15.8], [1.48, -9.71, 15.88], [1.54, -5.8, 15.87], [1.45, -9.41, 18.02], [-0.02, -0.06, 18.19], [2.95, -6.92, 18.57], [2.95, -3.38, 6.8], [4.43, -4.79, 6.71], [-2.95, -6.31, 7.04], [4.42, -4.61, 8.94], [-2.95, -6.13, 9.11], [2.94, -2.19, 9.23], [-2.95, -5.77, 11.2], [-4.42, -7.31, 11.33], [4.42, -3.4, 11.47], [-4.42, -6.96, 13.44], [-2.94, -8.5, 13.61], [2.97, -4.58, 13.67], [-2.98, -8.18, 15.81], [2.96, -4.25, 15.72], [-4.41, -5.79, 15.96], [2.93, -3.97, 18.72], [1.57, -5.42, 17.81], [-2.9, -6.87, 18.37], [-1.47, -8.82, 6.8], [0.0, -10.24, 6.71], [-0.0, -6.31, 7.04], [0.0, -10.05, 8.94], [-0.0, -6.13, 9.11], [-1.48, -7.64, 9.23], [0.0, -5.77, 11.2], [-1.47, -7.31, 11.33], [0.0, -8.85, 11.47], [-1.47, -6.96, 13.44], [-0.0, -8.5, 13.58], [5.9, -4.58, 13.73], [-0.01, -8.2, 15.69], [-1.49, -9.69, 15.9], [-1.48, -5.79, 15.87], [-1.5, -9.39, 18.09], [4.36, -5.46, 17.99], [0.08, -6.84, 17.99], [7.28, -5.49, 31.5], [2.0, -5.49, 31.74], [-2.17, -1.86, 31.44], [2.99, -7.3, 29.8], [0.73, -1.86, 29.74], [5.15, -5.49, 29.77], [7.26, -5.49, 27.88], [2.25, -5.49, 27.91], [-2.25, -1.86, 27.87], [3.0, -7.3, 26.06], [0.68, -1.85, 26.06], [5.14, -5.49, 26.06], [7.29, -5.48, 24.22], [2.19, -5.49, 24.23], [-2.23, -1.84, 24.2], [2.98, -7.29, 22.39], [0.76, -1.83, 22.35], [5.15, -5.48, 22.3], [-0.0, -0.02, 20.49], [1.99, -5.51, 20.5], [-2.35, -1.92, 20.53], [-0.09, -7.31, 31.5], [2.0, -1.86, 31.74], [-2.17, -9.12, 31.44], [2.99, -3.67, 29.8], [0.73, -9.12, 29.74], [-2.22, -7.3, 29.77], [-0.11, -7.31, 27.88], [2.25, -1.85, 27.91], [-2.25, -9.12, 27.87], [3.0, -3.67, 26.06], [0.68, -9.12, 26.06], [-2.23, -7.3, 26.06], [-0.09, -7.32, 24.2], [2.23, -1.86, 24.22], [-2.24, -9.13, 24.2], [2.98, -3.7, 22.38], [0.79, -9.14, 22.34], [-2.24, -7.32, 22.32], [-0.08, -7.41, 20.59], [2.27, -1.9, 20.44], [-2.32, -9.07, 20.5], [-0.09, -3.67, 31.5], [2.0, -9.12, 31.74], [-2.17, -5.49, 31.44], [-4.38, -5.49, 29.8], [0.73, -5.49, 29.74], [-2.22, -3.67, 29.77], [-0.11, -3.67, 27.88], [2.25, -9.12, 27.91], [-2.25, -5.49, 27.87], [-4.37, -5.49, 26.06], [0.68, -5.49, 26.06], [-2.23, -3.67, 26.06], [-0.09, -3.65, 24.21], [2.23, -9.12, 24.23], [-2.24, -5.49, 24.23], [-4.35, -5.49, 22.39], [0.64, -5.48, 22.38], [-2.23, -3.65, 22.34], [-0.08, -3.56, 20.57], [2.27, -9.06, 20.37], [-2.18, -5.45, 20.6]], "largest_force_eV_per_A": 0.038}, "run_times": ["structure search with the learned potential PET-MAD and D3 (153 atoms): 148 s on 16 vCPUs (Intel Xeon).", "r²SCAN+rVV10 relaxation of a slab in our DFT code, 3 runs (63 to 153 atoms): 50 to 217 s each on 16 vCPUs (AMD EPYC, Intel Xeon).", "r²SCAN+rVV10 single point of a slab in our DFT code, 3 runs (63 to 153 atoms): 66 to 231 s each on 16 vCPUs (Intel Xeon)."]}